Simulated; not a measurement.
{"title": "Diffusion of Na through ZrB₂, by Zr vacancies", "series": ["Guests in ZrB₂, on the Zr site", "Na in conducting borides, oxides and phosphides, on a metal's site"], "method": "Plane-wave PAW DFT in our DFT code, in a neutral periodic cell of the ideal crystal, of fixed size, at 0 K, with no zero-point energy or spin–orbit coupling. The learned potential PET-OMat-S 1.0 proposed starting structures, and gives none of the values. r²SCAN relaxed them with quicker settings: a 2×2×2 k-mesh, a smearing of 0.2 eV, coarser grids, larger cores for a host's late metals, and plane waves that fade out around 390 eV. r²SCAN's energies are single points at those structures, on a 5×5×5 mesh (interpolated from a coarser one) with that cutoff at 390 eV and a search for lower electronic and magnetic states, and are extrapolated from a smearing of 0.1 eV to none. PBEsol, RPBE and optB86b-vdW gave single points on the coarse mesh, with spin only where r²SCAN has moments and with those structures stretched to each one's own lattice, and take r²SCAN's correction for the mesh.", "search": "The potential found 9 forms and tried 34 paths between them. r²SCAN then made 10 relaxations, screened the saddles that could matter by single points, and made 3 climbing-image elastic bands, from bent starts. No saddle's vibrations were calculated. The search allows one vacancy, within 5.8 Å of the guest, and at most one host atom on a wrong site, so it leaves out clusters of vacancies. This is diffusion through the perfect lattice, while in a real film grain boundaries are often much faster.", "definitions": "The migration barrier is the highest saddle of the lowest path found on which the guest can travel without end, over the defect's lowest form. The pair has to travel as a whole, so the vacancy must also get round the guest, or leave it and come back. A binding energy is positive where the two attract. The activation energies are the highest saddle over the lone guest on its site, with and without the cost of making the vacancy, and hold at low temperature while few guests are paired. But where a vacancy costs less than the binding energy, most guests on these sites are paired in equilibrium, so the one with equilibrium vacancies counts from the pair, and equals the migration barrier. Clusters aren't allowed for. A guest that prefers another sort of site has to pay that difference too. A removed host atom goes to a reservoir at either of two limits. Each is where the host meets that pure element (hexagonal close-packed Zr; α-rhombohedral B) or, if that comes first, where the other element's vacancies cost nothing. Each method has its own limits, which are named as in r²SCAN. These are outer bounds, which ignore antisites, the host's other compounds and any that the guest would form. A relaxation volume is by how much the defect would swell the crystal at a fixed shape (which the bulk modulus also assumes), and directions are on the conventional cell's three axes.", "known_errors": "Against measurements, the main method's activation energies with equilibrium vacancies, taken at a pure element's chemical potential or midway between the two and not at these records' narrower limits, were 51% off on average (2.25 eV, and at worst 101% too high, for Mo in MoSi₂) for 10 cases in TiC, ZrC, NbC, NiAl, MoSi₂, TiSi₂, CoSi₂ and TiN, and 9 were too high. That misses our mark for the values. The other functionals erred alike. The cell's size and the search's limits explain a part. The rest, which wasn't tested, is probably that real samples are off stoichiometry, and diffuse by clusters of defects or along boundaries. So diffusion in a real film may be many decades faster. The barrier wasn't checked apart from the other terms. In tests, a final mesh 1.6 times as dense moved 9 barriers by 0.01 eV on average (0.4% of their size, and 0.03 eV at most), and 21 vacancies' formation energies by 0.03 eV on average (1.4% of their size, and 0.13 eV at most). Cells of twice the size moved 14 barriers by 0.09 eV on average (3.0% of their size, and 0.39 eV at most), and 12 vacancies' formation energies by 0.07 eV on average (2.3% of their size, and 0.29 eV at most). VASP in our DFT code's place moved 7 barriers by 0.01 eV on average (0.3% of their size, and 0.02 eV at most), and 4 vacancies' formation energies by 0.01 eV on average (0.3% of their size, and 0.02 eV at most). The search can miss a lower path or form. Of 53 routes that a test searched again, twice as hard and with other potentials, 4 ended with a saddle or a resting form over 0.1 eV lower, and 2 with one that much higher, by up to 23% of the barrier. Binding energies are less sure in proportion. The denser mesh moved 7 of them by 0.03 eV on average (9% of their size, and 0.06 eV at most), and the larger cells moved 10 by 0.04 eV (10%, and 0.14 eV at most).", "doubts": ["Some of these results are doubtful; see the notes after them."], "host": {"name": "ZrB₂", "structure": "AlB₂ type", "space_group": "P6/mmm (191)", "r²SCAN lattice constants, Å": [3.168, 3.168, 3.551], "r²SCAN bulk modulus, GPa": 243, "supercell": "192 sites, at least 12.67 Å from their images", "formation energy, eV per atom": {"r²SCAN": -1.07, "PBEsol": -1.08, "RPBE": -1.0, "optB86b-vdW": -1.05}, "r²SCAN mean Bader charges, e": {"Zr": 1.65, "B": -0.83}, "r²SCAN chemical potentials, in eV from the pure elements'": {"Zr-rich": {"Zr": 0.0, "B": -1.6}, "B-rich": {"Zr": -3.2, "B": 0.0}}}, "values": {"migration barrier, eV": {"r²SCAN": 4.88, "PBEsol": 5.02, "RPBE": 4.79, "optB86b-vdW": 4.89}, "vacancy's formation energy, eV": {"against pure Zr": {"r²SCAN": 5.22, "PBEsol": 5.71, "RPBE": 5.01, "optB86b-vdW": 5.39}, "Zr-rich": {"r²SCAN": 5.22, "PBEsol": 5.71, "RPBE": 5.01, "optB86b-vdW": 5.39}, "B-rich": {"r²SCAN": 2.02, "PBEsol": 2.47, "RPBE": 2.02, "optB86b-vdW": 2.24}}, "activation energy with equilibrium vacancies, eV": {"Zr-rich": {"r²SCAN": 10.62, "PBEsol": 11.22, "RPBE": 10.23, "optB86b-vdW": 10.74}, "B-rich": {"r²SCAN": 7.42, "PBEsol": 7.97, "RPBE": 7.25, "optB86b-vdW": 7.58}}, "binding energy of the lowest pair, eV": {"r²SCAN": -0.52, "PBEsol": -0.48, "RPBE": -0.44, "optB86b-vdW": -0.45}, "activation energy at a fixed concentration of vacancies, eV": {"r²SCAN": 5.4, "PBEsol": 5.51, "RPBE": 5.23, "optB86b-vdW": 5.34}, "r²SCAN binding energy of a pair 5.49 Å apart, eV": -0.52, "the path's highest hop that moves the guest": {"in which": "the guest moves 3.0 Å", "its top over the lowest pair, eV": {"r²SCAN": 2.01, "PBEsol": 1.97, "RPBE": 1.9, "optB86b-vdW": 1.98}}, "directions": "That barrier is for travel within the (0 0 1) plane or any equivalent. A vacancy that goes further than 5.8 Å from the guest wasn't tried, and might open more directions at that barrier.", "migration barrier in all three dimensions (an upper bound), eV": {"r²SCAN": 8.32, "PBEsol": 8.48, "RPBE": 7.93, "optB86b-vdW": 8.3}, "agreement": "r²SCAN, PBEsol, RPBE and optB86b-vdW put the migration barrier from 4.79 to 5.02 eV, a spread of 5% of r²SCAN's value."}, "rates": {"about": "Each is log₁₀ of a rate in s⁻¹, as ν exp(−E/kT) with that functional's energy. ν is 5.2 THz, the frequency in a sine-shaped well of the limiting hop's r²SCAN height, length and mass. That leaves out the entropy and the number of equivalent hops, which can add two or more decades, and an error of 0.1 eV is 0.75 decades at 400 °C.", "one pair's passages over the highest saddle": {"100 °C": {"r²SCAN": -53.2, "PBEsol": -55.1, "RPBE": -51.9, "optB86b-vdW": -53.3}, "400 °C": {"r²SCAN": -23.8, "PBEsol": -24.9, "RPBE": -23.1, "optB86b-vdW": -23.9}, "800 °C": {"r²SCAN": -10.2, "PBEsol": -10.9, "RPBE": -9.8, "optB86b-vdW": -10.2}}}, "the lowest form, in r²SCAN": {"form": "The guest is on a site of Zr, 0.01 Å from its centre. Empty site: Zr (5.5 Å from the guest).", "guest's nearest atoms' distances, Å": {"B": [2.55, 2.55, 2.55, 2.55, 2.55, 2.55, 2.55, 2.55, 2.56, 2.56, 2.57, 2.57], "Zr": [3.14, 3.15, 3.16, 3.17, 3.17, 3.17]}, "guest's Bader charge, e": 0.79, "guest's Bader volume, Å³": 6.3, "guest's moment, μB": 0.0, "relaxation volume, Å³": -2.8, "atoms around the guest (x y z from it, Å)": "B -1.57 -0.91 -1.78; B -1.57 -0.91 1.78; B 1.57 -0.91 1.79; B 1.57 -0.91 -1.79; B 1.58 0.92 1.78; B -1.58 0.92 -1.78; B 1.58 0.92 -1.78; B -1.58 0.92 1.79; B 0.00 1.83 1.78; B 0.00 1.83 -1.78; B 0.00 -1.83 1.80; B 0.00 -1.83 -1.80; Zr 3.14 0.01 0.00; Zr -3.15 0.01 0.00; Zr 1.57 -2.75 0.00; Zr -1.58 2.74 0.00; Zr -1.57 -2.75 0.00; Zr 1.58 2.75 0.00"}, "the highest saddle, in r²SCAN": {"on a hop in which": "an atom of Zr moves 3.09 Å", "that atom's nearest atoms' distances, Å": {"B": [2.19, 2.19, 2.35, 2.35, 2.75, 2.75, 2.75, 2.75], "Na": [2.56]}, "guest's nearest atoms' distances, Å": {"B": [2.44, 2.44, 2.49, 2.49, 2.49, 2.49, 2.63, 2.63, 2.63, 2.63, 2.93, 2.93], "Zr": [2.56, 2.99, 2.99, 3.1, 3.1]}, "guest's Bader charge, e": 0.77, "guest's Bader volume, Å³": 6.2, "guest's moment, μB": 0.0, "relaxation volume, Å³": 1.7, "atoms around the guest (x y z from it, Å)": "B 1.42 0.82 1.82; B 1.42 0.82 -1.82; B -0.17 1.71 1.80; B -0.17 1.71 -1.80; B 1.39 -1.01 1.80; B 1.39 -1.01 -1.80; Zr -2.21 -1.28 0.00; B -1.77 0.76 1.79; B -1.77 0.76 -1.79; B -0.23 -1.91 1.79; B -0.23 -1.91 -1.79; B -1.75 -1.01 2.12; B -1.74 -1.01 -2.12; Zr 2.99 -0.10 0.00; Zr 1.40 2.64 0.00; Zr -1.77 2.54 0.00; Zr 1.32 -2.80 0.00"}, "path": {"about": "Energies here are r²SCAN's with the quicker settings, over form A, which is the lowest with the final ones. These hops can be repeated without end, and each round advances the guest by 1.58 Å along [1 1 0] on average.", "forms": {"A": {"energy, eV": 0.0, "form": "The guest is on a site of Zr, 0.01 Å from its centre. Empty site: Zr (5.5 Å from the guest)."}, "B": {"energy, eV": 0.03, "form": "The guest is on a site of Zr, 0.08 Å from its centre. Empty site: Zr (3.1 Å from the guest)."}}, "hops": [{"from": "B", "to": "B", "in which": "an atom of Zr moves 3.09 Å", "top, eV": 4.85}, {"from": "B", "to": "B", "in which": "the guest moves 3.0 Å", "top, eV": 2.0}]}, "notes_on_the_results": {"doubts": ["With the quicker settings r²SCAN also found a structure 0.11 eV under the lowest pair, in which the defect has come apart or disordered the host. It isn't counted.", "In r²SCAN the guest and a vacancy on the Zr sites still repel by 0.52 eV when 5.49 Å apart. If that comes from the cell's size, that site's solution, binding and activation energies are off by up to as much."]}, "run_times": ["r²SCAN relaxation of the perfect supercell, in our DFT code (192 atoms): 78 s on 16 vCPUs (AMD EPYC).", "r²SCAN single points at the full cutoff, on the fine mesh with a search for lower electronic states, and on the coarse mesh, in our DFT code, 2 runs (191 to 192 atoms): 706 to 953 s each on 16 vCPUs (AMD EPYC, Intel Xeon).", "single points in PBEsol, RPBE, optB86b-vdW, in our DFT code, 2 runs (191 to 192 atoms): 275 to 293 s each on 8 vCPUs (AMD EPYC, Intel Xeon).", "relaxations of a reference crystal or molecule in each functional, in our DFT code, 8 runs (2 to 36 atoms): 6 to 49 s each on 8 vCPUs (AMD EPYC).", "a search for forms and paths with the learned potential PET-OMat-S 1.0, which only proposes structures (191 atoms): 1,090 s on 8 vCPUs (AMD EPYC).", "a stretch of the search for the lowest path, which is many r²SCAN relaxations and elastic bands, in our DFT code (191 atoms): 91 s on one H100.", "r²SCAN single points at the full cutoff, on the fine mesh with a search for lower electronic states, and on the coarse mesh, in our DFT code, 6 runs (191 to 192 atoms): 29 to 50 s each on one H100.", "single points in PBEsol, RPBE, optB86b-vdW, in our DFT code, 2 runs (191 to 192 atoms): 10 to 26 s each on one H100.", "a search for single sites' forms with the learned potential PET-OMat-S 1.0, which only proposes structures, 2 runs (191 to 192 atoms): 143 to 496 s each on 4 vCPUs (AMD EPYC, Intel Xeon).", "r²SCAN relaxations of one site, in our DFT code, 2 runs (191 to 192 atoms): 77 to 111 s each on 8 vCPUs (AMD EPYC, Intel Xeon 6975P-C)."]}